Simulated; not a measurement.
{"material": "TiRe on O-terminated diamond(001)", "family": "contacts to diamond", "design": {"semiconductor": "diamond", "face": "(001)", "contact": "TiRe", "termination": "O"}, "name": "TiRe on O-terminated diamond(001)", "semiconductor": "diamond", "semiconductor_face": "(001)", "contact": "TiRe", "contact_structure": "relaxed from COD 1523516", "contact_space_group": "Pm-3m", "spin": "none, so any magnetic order is left out", "terminating_element": "O", "segregated_element": null, "method": "Periodic cells of alternating semiconductor and contact, each with two interfaces and its own orientation of the contact, which takes the strain. The learned potential PET-MAD chose each cell's endings and arrangement. Our DFT code then relaxed all but the semiconductor's middle in r²SCAN (PAW, 480 eV). A barrier joins r²SCAN's Fermi level to the bulk's HSE06 band edges through the electrostatic potential in that middle, with spin–orbit coupling in the valence edge. It and the interface energy are means of the cell's two interfaces. The interface energy is against the bulk semiconductor and the strained contact, whose strain energy is the learned potential's, at the chemical potentials given, which are in the middle of any range that is left free, and against the pure element for any added atoms. That with no reservoir has each cell at the potentials that favour it least, of those that the two crystals allow. A relaxation has settled once its forces are under 0.12 eV/Å and the next step promises under 0.03 eV, or once they are under 0.35 eV/Å and two steps have gained under 0.03 eV.", "check_against_measurements": {"summary": "This method failed its comparison with measurements on such contacts. Against published hole barriers of 38 contacts on bare or terminated diamond, it was 0.62 eV off (root mean square), and 0.31 eV too high on average. The difference between two contacts or terminations was 0.66 eV off, which ties with the 0.67 eV of predicting none. Compounds and interface energies are unchecked. That comparison came before terminated faces were made to keep their order, and a rerun of most of those cases was no better. The calculated gap is 5.30 eV, against a measured 5.47 (as quoted by Baumann and Nemanich, Journal of Applied Physics 83, 2072, 1998). So these values are this method's, and aren't known to be a real contact's.", "properties": {}}, "notes": ["with one cell, the barrier is that of the arrangement found, and another search could give a different one", "the interface energy includes the added atoms' binding, against their own gas or crystal, so it can be negative", "every interface is clean and at 0 K; the search lets the outer 3 to 4 Å of each crystal mix, which for a reactive metal can take up most or all of the contact, as that may be only 11 Å thick", "the search is short and can miss the lowest arrangement, and the barriers have no image lowering or band bending", "the k-mesh is shifted to leave out the zone's centre, so states at a band's very edge aren't sampled; a negative barrier means that the Fermi level lies in the band, and its size is rough", "VASP supplied the band edges' small steps from the k-mesh to the true extrema, and the spin–orbit shift", "each face has one terminating atom for each of its outer atoms, and the search favoured arrangements that keep that layer on it under the contact"], "electron_barrier_eV": 3.78, "hole_barrier_eV": 1.51, "hse06_band_gap_eV": 5.3, "interface_energy_J_per_m2": -4.53, "interface_energy_with_no_reservoir_J_per_m2": -4.19, "values_are": "means over the cells", "cells_without_a_result": 0, "barrier_standard_error_eV": 0.52, "barrier_standard_error_is": "from the 0.52 eV by which such a contact's cells usually scatter", "chemical_potentials_against_the_elements_eV": {"C": 0.0, "Ti": -0.44, "Re": -0.44}, "cells": [{"contact_face": "(100)", "contact_strains_percent": [2.6, 2.6], "area_angstrom2": 50.7, "formula": "C184O16Re20Ti25", "electron_barrier_eV": 3.78, "hole_barrier_eV": 1.51, "interface_energy_J_per_m2": -4.53, "k_mesh": [4, 4, 1], "largest_force_eV_per_angstrom": 0.327, "relaxation_settled": true, "thickest_mixed_layer_angstrom": 0.0, "contact_atoms": 45, "contact_atoms_over_3.6_angstrom_from_the_semiconductors": 35, "structure_from_the_learned_potential": {"lattice_angstrom": [[5.035, 5.035, 0.0], [-5.035, 5.035, 0.0], [2.765, -1.769, 36.883]], "species": ["Ti", "Ti", "Ti", "Ti", "Ti", "Re", "Re", "Re", "Re", "Re", "Ti", "Ti", "Ti", "Ti", "Ti", "O", "O", "O", "O", "O", "O", "O", "O", "C", "C", "C", "C", "C", "C", "C", "C", "C", "C", "C", "C", "C", "C", "C", "C", "C", "C", "C", "C", "C", "C", "C", "C", "C", "C", "C", "C", "C", "C", "C", "C", "C", "C", "C", "C", "C", "C", "C", "C", "C", "C", "C", "C", "C", "C", "C", "C", "C", "C", "C", "C", "C", "C", "C", "C", "C", "C", "C", "C", "C", "C", "C", "C", "C", "C", "C", "C", "C", "C", "C", "C", "C", "C", "C", "C", "C", "C", "C", "C", "C", "C", "C", "C", "C", "C", "C", "C", "C", "C", "C", "C", "C", "C", "C", "C", "C", "C", "C", "C", "C", "C", "C", "C", "C", "C", "C", "C", "C", "C", "C", "C", "C", "C", "C", "C", "C", "C", "C", "C", "C", "C", "C", "C", "C", "C", "C", "C", "C", "C", "C", "C", "C", "C", "C", "C", "C", "C", "C", "C", "C", "C", "C", "C", "C", "C", "C", "C", "C", "C", "C", "C", "C", "C", "C", "C", "C", "C", "C", "C", "C", "C", "C", "C", "C", "C", "C", "C", "C", "C", "C", "C", "C", "C", "C", "C", "C", "C", "C", "C", "C", "C", "C", "C", "O", "O", "O", "O", "O", "O", "O", "O", "Ti", "Ti", "Ti", "Ti", "Ti", "Re", "Re", "Re", "Re", "Re", "Ti", "Ti", "Ti", "Ti", "Ti", "Re", "Re", "Re", "Re", "Re", "Ti", "Ti", "Ti", "Ti", "Ti", "Re", "Re", "Re", "Re", "Re"], "cartesian_positions_angstrom": [[0.792, 3.496, -15.408], [1.74, 6.588, -15.406], [-2.227, 4.553, -15.406], [-0.275, 0.495, -15.404], [-1.252, 7.558, -15.372], [-1.254, 2.522, -13.971], [2.626, 4.494, -13.901], [-0.096, 5.586, -13.901], [0.708, 8.703, -13.879], [-3.215, 6.411, -13.876], [0.843, 3.14, -12.298], [-1.86, 4.493, -12.351], [-0.641, 0.552, -12.351], [1.689, 6.956, -12.287], [-1.256, 7.556, -12.059], [-0.152, 9.053, -11.138], [-2.358, 6.057, -11.139], [2.74, 6.012, -11.078], [-0.209, 4.06, -11.071], [2.395, 3.517, -10.939], [0.134, 6.562, -10.943], [-2.662, 3.535, -10.917], [0.148, 1.506, -10.915], [-2.489, 5.807, -9.76], [-0.017, 9.31, -9.761], [2.567, 5.779, -9.738], [-0.04, 4.293, -9.733], [0.037, 5.935, -9.697], [2.498, 4.138, -9.695], [-2.56, 4.154, -9.681], [0.038, 0.891, -9.677], [-1.245, 6.217, -8.907], [1.289, 6.213, -8.907], [1.244, 3.863, -8.909], [3.776, 3.856, -8.903], [-3.799, 3.861, -8.895], [-3.753, 6.215, -8.9], [-1.274, 3.871, -8.895], [3.791, 6.206, -8.884], [1.256, 7.553, -8.088], [1.249, 2.523, -8.085], [-1.258, 7.551, -8.088], [-1.263, 2.524, -8.082], [1.254, 5.039, -7.927], [-1.262, 5.042, -7.922], [-3.777, 5.04, -7.919], [3.786, 5.029, -7.917], [0.001, 7.547, -7.158], [-0.004, 2.508, -7.158], [2.515, 2.531, -7.164], [2.512, 7.556, -7.164], [-0.004, 5.045, -7.061], [2.517, 5.036, -7.074], [0.002, 10.069, -7.059], [-2.516, 5.041, -7.064], [0.001, 8.796, -6.22], [-2.521, 6.317, -6.226], [0.002, 3.764, -6.229], [-0.002, 1.27, -6.215], [2.518, 6.308, -6.227], [-2.516, 3.764, -6.23], [-0.003, 6.309, -6.216], [2.516, 3.773, -6.23], [1.263, 6.307, -5.338], [1.263, 8.796, -5.341], [-1.266, 6.303, -5.339], [-1.258, 3.763, -5.342], [-1.264, 8.794, -5.338], [1.26, 3.771, -5.342], [1.262, 1.274, -5.335], [-1.263, 1.273, -5.331], [1.259, 5.038, -4.453], [3.775, 5.032, -4.453], [-3.775, 5.031, -4.454], [-1.258, 5.033, -4.455], [-1.259, 2.522, -4.441], [1.259, 7.553, -4.444], [1.259, 2.525, -4.446], [-1.26, 7.548, -4.446], [0.0, 0.0, -3.561], [0.0, 2.518, -3.561], [-2.518, 2.518, -3.561], [-2.518, 5.036, -3.561], [2.518, 2.518, -3.561], [2.518, 5.036, -3.561], [0.0, 5.036, -3.561], [0.0, 7.553, -3.561], [0.0, 1.259, -2.67], [0.0, 3.777, -2.67], [-2.518, 3.777, -2.67], [-2.518, 6.294, -2.67], [2.518, 3.777, -2.67], [2.518, 6.294, -2.67], [0.0, 6.294, -2.67], [0.0, 8.812, -2.67], [-3.777, 3.777, -1.78], [1.259, 1.259, -1.78], [-1.259, 1.259, -1.78], [-1.259, 3.777, -1.78], [-1.259, 6.294, -1.78], [3.777, 3.777, -1.78], [1.259, 3.777, -1.78], [1.259, 6.294, -1.78], [-3.777, 5.036, -0.89], [1.259, 2.518, -0.89], [-1.259, 2.518, -0.89], [-1.259, 5.036, -0.89], [-1.259, 7.553, -0.89], [3.777, 5.036, -0.89], [1.259, 5.036, -0.89], [1.259, 7.553, -0.89], [-2.518, 2.518, 0.0], [-2.518, 5.036, 0.0], [0.0, 0.0, 0.0], [0.0, 2.518, 0.0], [0.0, 5.036, 0.0], [0.0, 7.553, 0.0], [2.518, 2.518, 0.0], [2.518, 5.036, 0.0], [-2.518, 3.777, 0.89], [-2.518, 6.294, 0.89], [0.0, 1.259, 0.89], [0.0, 3.777, 0.89], [0.0, 6.294, 0.89], [0.0, 8.812, 0.89], [2.518, 3.777, 0.89], [2.518, 6.294, 0.89], [-1.259, 1.259, 1.78], [-1.259, 3.777, 1.78], [-3.777, 3.777, 1.78], [1.259, 1.259, 1.78], [1.259, 3.777, 1.78], [1.259, 6.294, 1.78], [-1.259, 6.294, 1.78], [3.777, 3.777, 1.78], [-1.259, 2.518, 2.67], [-1.259, 5.036, 2.67], [-3.777, 5.036, 2.67], [1.259, 2.518, 2.67], [1.259, 5.036, 2.67], [1.259, 7.553, 2.67], [-1.259, 7.553, 2.67], [3.777, 5.036, 2.67], [0.0, 0.0, 3.561], [0.0, 2.518, 3.561], [-2.518, 2.518, 3.561], [-2.518, 5.036, 3.561], [2.518, 2.518, 3.561], [2.518, 5.036, 3.561], [0.0, 5.036, 3.561], [0.0, 7.553, 3.561], [-0.002, 1.26, 4.444], [-0.006, 3.778, 4.448], [-0.004, 6.292, 4.444], [0.002, 8.811, 4.438], [2.516, 3.778, 4.454], [2.512, 6.294, 4.456], [-2.516, 6.296, 4.453], [-2.516, 3.773, 4.457], [-1.248, 3.777, 5.344], [-1.249, 1.262, 5.336], [-1.246, 6.293, 5.336], [-1.242, 8.818, 5.33], [1.24, 6.291, 5.338], [1.244, 3.774, 5.334], [1.244, 8.817, 5.336], [1.244, 1.259, 5.334], [3.784, 5.039, 6.226], [-3.793, 5.039, 6.229], [-1.244, 7.553, 6.214], [-1.238, 5.036, 6.228], [-1.244, 2.517, 6.226], [1.241, 7.558, 6.224], [1.252, 2.515, 6.225], [1.24, 5.031, 6.224], [-2.508, 7.547, 7.059], [2.51, 5.044, 7.062], [-2.515, 5.024, 7.067], [2.517, 7.56, 7.064], [-0.007, 7.559, 7.161], [0.003, 5.04, 7.164], [0.002, 0.003, 7.167], [-0.004, 2.52, 7.158], [2.515, 3.776, 7.899], [2.52, 6.312, 7.923], [-2.516, 6.28, 7.922], [-2.519, 3.773, 7.945], [-0.001, 8.816, 8.092], [-0.004, 6.299, 8.086], [-0.007, 3.776, 8.087], [0.003, 1.266, 8.092], [3.686, 3.806, 8.872], [1.342, 3.758, 8.874], [-1.335, 6.312, 8.903], [1.335, 6.292, 8.897], [3.694, 6.314, 8.91], [-3.691, 6.282, 8.911], [-1.341, 3.807, 8.929], [-3.699, 3.764, 8.924], [-1.626, 7.61, 9.662], [1.622, 4.995, 9.657], [1.78, 2.489, 9.71], [3.252, 5.071, 9.709], [-1.639, 2.551, 9.727], [-3.4, 5.013, 9.733], [-1.743, 5.086, 9.765], [1.738, 7.52, 9.765], [-1.009, 7.74, 10.902], [1.019, 4.848, 10.902], [-3.899, 4.866, 11.039], [-1.146, 2.693, 11.038], [1.575, 2.307, 11.056], [3.453, 5.258, 11.053], [-1.478, 5.177, 11.126], [1.46, 7.421, 11.126], [-2.526, 3.782, 12.208], [0.451, 3.148, 12.274], [-1.778, 6.782, 12.351], [-0.462, 9.46, 12.277], [1.767, 5.821, 12.353], [-0.519, 4.882, 13.938], [-1.398, 1.789, 13.91], [0.507, 7.72, 13.941], [-3.644, 5.774, 13.913], [2.512, 3.78, 13.973], [-2.522, 3.782, 15.406], [0.485, 2.796, 15.418], [-1.546, 6.787, 15.433], [1.537, 5.81, 15.432], [4.546, 4.765, 15.42], [-3.532, 5.785, 16.947], [0.507, 7.804, 16.942], [-0.513, 4.786, 16.941], [-1.508, 1.773, 16.937], [2.515, 3.778, 16.945], [4.53, 4.786, 18.453], [-1.506, 6.795, 18.456], [-2.518, 3.771, 18.456], [1.511, 5.794, 18.456], [0.499, 2.774, 18.453], [-3.525, 5.79, 19.962], [0.5, 7.794, 19.97], [-0.493, 4.775, 19.972], [-1.52, 1.769, 19.973], [2.523, 3.786, 19.967]]}, "structure_relaxed_in_r2scan": {"lattice_angstrom": [[5.035, 5.035, 0.0], [-5.035, 5.035, 0.0], [2.764, -1.766, 36.846]], "species": ["Ti", "Ti", "Ti", "Ti", "Ti", "Re", "Re", "Re", "Re", "Re", "Ti", "Ti", "Ti", "Ti", "Ti", "O", "O", "O", "O", "O", "O", "O", "O", "C", "C", "C", "C", "C", "C", "C", "C", "C", "C", "C", "C", "C", "C", "C", "C", "C", "C", "C", "C", "C", "C", "C", "C", "C", "C", "C", "C", "C", "C", "C", "C", "C", "C", "C", "C", "C", "C", "C", "C", "C", "C", "C", "C", "C", "C", "C", "C", "C", "C", "C", "C", "C", "C", "C", "C", "C", "C", "C", "C", "C", "C", "C", "C", "C", "C", "C", "C", "C", "C", "C", "C", "C", "C", "C", "C", "C", "C", "C", "C", "C", "C", "C", "C", "C", "C", "C", "C", "C", "C", "C", "C", "C", "C", "C", "C", "C", "C", "C", "C", "C", "C", "C", "C", "C", "C", "C", "C", "C", "C", "C", "C", "C", "C", "C", "C", "C", "C", "C", "C", "C", "C", "C", "C", "C", "C", "C", "C", "C", "C", "C", "C", "C", "C", "C", "C", "C", "C", "C", "C", "C", "C", "C", "C", "C", "C", "C", "C", "C", "C", "C", "C", "C", "C", "C", "C", "C", "C", "C", "C", "C", "C", "C", "C", "C", "C", "C", "C", "C", "C", "C", "C", "C", "C", "C", "C", "C", "C", "C", "C", "C", "C", "C", "C", "O", "O", "O", "O", "O", "O", "O", "O", "Ti", "Ti", "Ti", "Ti", "Ti", "Re", "Re", "Re", "Re", "Re", "Ti", "Ti", "Ti", "Ti", "Ti", "Re", "Re", "Re", "Re", "Re", "Ti", "Ti", "Ti", "Ti", "Ti", "Re", "Re", "Re", "Re", "Re"], "cartesian_positions_angstrom": [[0.779, 3.491, -15.378], [1.745, 6.573, -15.379], [-2.234, 4.533, -15.393], [-0.278, 0.494, -15.39], [-1.258, 7.548, -15.346], [-1.259, 2.512, -13.926], [2.624, 4.477, -13.874], [-0.104, 5.584, -13.876], [0.701, 8.687, -13.875], [-3.214, 6.409, -13.873], [0.823, 3.108, -12.302], [-1.88, 4.496, -12.388], [-0.637, 0.533, -12.386], [1.688, 6.962, -12.294], [-1.259, 7.55, -12.028], [-0.16, 9.039, -11.138], [-2.358, 6.058, -11.139], [2.744, 6.003, -11.083], [-0.227, 4.062, -11.084], [2.39, 3.522, -10.953], [0.127, 6.543, -10.95], [-2.678, 3.536, -10.932], [0.159, 1.49, -10.93], [-2.496, 5.796, -9.766], [-0.029, 9.302, -9.766], [2.562, 5.774, -9.752], [-0.046, 4.293, -9.754], [0.026, 5.935, -9.702], [2.491, 4.132, -9.706], [-2.552, 4.146, -9.698], [0.038, 0.881, -9.694], [-1.258, 6.215, -8.914], [1.282, 6.212, -8.914], [1.235, 3.852, -8.92], [3.77, 3.85, -8.911], [-3.797, 3.855, -8.913], [-3.756, 6.218, -8.908], [-1.27, 3.857, -8.906], [3.788, 6.209, -8.905], [1.259, 7.553, -8.103], [1.266, 2.519, -8.098], [-1.252, 7.55, -8.102], [-1.252, 2.516, -8.094], [1.261, 5.03, -7.936], [-1.259, 5.034, -7.93], [-3.773, 5.034, -7.932], [3.779, 5.033, -7.928], [0.002, 7.543, -7.171], [0.009, 2.512, -7.172], [2.527, 2.525, -7.173], [2.518, 7.555, -7.179], [0.002, 5.038, -7.076], [2.519, 5.036, -7.075], [0.003, 10.068, -7.078], [-2.516, 5.028, -7.075], [0.009, 8.797, -6.234], [-2.518, 6.305, -6.238], [0.002, 3.763, -6.234], [-0.004, 1.267, -6.233], [2.517, 6.31, -6.232], [-2.513, 3.758, -6.231], [0.005, 6.304, -6.228], [2.516, 3.766, -6.233], [1.263, 6.303, -5.338], [1.264, 8.799, -5.34], [-1.258, 6.309, -5.346], [-1.255, 3.767, -5.34], [-1.256, 8.798, -5.348], [1.259, 3.762, -5.342], [1.26, 1.274, -5.349], [-1.259, 1.27, -5.342], [1.259, 5.031, -4.453], [3.776, 5.032, -4.456], [-3.777, 5.039, -4.458], [-1.259, 5.04, -4.456], [-1.259, 2.518, -4.448], [1.26, 7.552, -4.447], [1.259, 2.515, -4.448], [-1.259, 7.554, -4.449], [0.0, 0.0, -3.561], [0.0, 2.518, -3.561], [-2.518, 2.518, -3.561], [-2.518, 5.036, -3.561], [2.518, 2.518, -3.561], [2.518, 5.036, -3.561], [0.0, 5.036, -3.561], [0.0, 7.553, -3.561], [0.0, 1.259, -2.67], [0.0, 3.777, -2.67], [-2.518, 3.777, -2.67], [-2.518, 6.294, -2.67], [2.518, 3.777, -2.67], [2.518, 6.294, -2.67], [0.0, 6.294, -2.67], [0.0, 8.812, -2.67], [-3.777, 3.777, -1.78], [1.259, 1.259, -1.78], [-1.259, 1.259, -1.78], [-1.259, 3.777, -1.78], [-1.259, 6.294, -1.78], [3.777, 3.777, -1.78], [1.259, 3.777, -1.78], [1.259, 6.294, -1.78], [-3.777, 5.036, -0.89], [1.259, 2.518, -0.89], [-1.259, 2.518, -0.89], [-1.259, 5.036, -0.89], [-1.259, 7.553, -0.89], [3.777, 5.036, -0.89], [1.259, 5.036, -0.89], [1.259, 7.553, -0.89], [-2.518, 2.518, 0.0], [-2.518, 5.036, 0.0], [0.0, 0.0, 0.0], [0.0, 2.518, 0.0], [0.0, 5.036, 0.0], [0.0, 7.553, 0.0], [2.518, 2.518, 0.0], [2.518, 5.036, 0.0], [-2.518, 3.777, 0.89], [-2.518, 6.294, 0.89], [0.0, 1.259, 0.89], [0.0, 3.777, 0.89], [0.0, 6.294, 0.89], [0.0, 8.812, 0.89], [2.518, 3.777, 0.89], [2.518, 6.294, 0.89], [-1.259, 1.259, 1.78], [-1.259, 3.777, 1.78], [-3.777, 3.777, 1.78], [1.259, 1.259, 1.78], [1.259, 3.777, 1.78], [1.259, 6.294, 1.78], [-1.259, 6.294, 1.78], [3.777, 3.777, 1.78], [-1.259, 2.518, 2.67], [-1.259, 5.036, 2.67], [-3.777, 5.036, 2.67], [1.259, 2.518, 2.67], [1.259, 5.036, 2.67], [1.259, 7.553, 2.67], [-1.259, 7.553, 2.67], [3.777, 5.036, 2.67], [0.0, 0.0, 3.561], [0.0, 2.518, 3.561], [-2.518, 2.518, 3.561], [-2.518, 5.036, 3.561], [2.518, 2.518, 3.561], [2.518, 5.036, 3.561], [0.0, 5.036, 3.561], [0.0, 7.553, 3.561], [-0.001, 1.26, 4.447], [-0.001, 3.776, 4.448], [-0.0, 6.294, 4.448], [-0.002, 8.812, 4.449], [2.518, 3.777, 4.458], [2.514, 6.295, 4.46], [-2.515, 6.295, 4.456], [-2.518, 3.776, 4.458], [-1.246, 3.775, 5.347], [-1.246, 1.253, 5.344], [-1.244, 6.29, 5.346], [-1.246, 8.81, 5.346], [1.242, 6.293, 5.349], [1.245, 3.776, 5.345], [1.245, 8.82, 5.346], [1.247, 1.257, 5.341], [3.792, 5.033, 6.236], [-3.789, 5.042, 6.241], [-1.25, 7.548, 6.232], [-1.244, 5.031, 6.242], [-1.254, 2.512, 6.234], [1.241, 7.56, 6.233], [1.241, 2.514, 6.234], [1.25, 5.035, 6.236], [-2.519, 7.547, 7.071], [2.52, 5.039, 7.073], [-2.517, 5.035, 7.086], [2.511, 7.552, 7.082], [-0.006, 7.547, 7.172], [0.007, 5.036, 7.177], [0.006, -0.002, 7.178], [-0.012, 2.514, 7.175], [2.517, 3.775, 7.912], [2.513, 6.3, 7.937], [-2.52, 6.289, 7.939], [-2.517, 3.775, 7.944], [0.001, 8.81, 8.095], [-0.006, 6.294, 8.106], [-0.003, 3.771, 8.098], [-0.005, 1.256, 8.106], [3.697, 3.796, 8.885], [1.339, 3.744, 8.888], [-1.334, 6.3, 8.921], [1.326, 6.276, 8.918], [3.691, 6.297, 8.925], [-3.701, 6.277, 8.922], [-1.337, 3.788, 8.931], [-3.701, 3.754, 8.927], [-1.629, 7.601, 9.677], [1.622, 4.979, 9.679], [1.778, 2.479, 9.728], [3.251, 5.056, 9.727], [-1.637, 2.54, 9.738], [-3.403, 5.002, 9.738], [-1.749, 5.067, 9.774], [1.744, 7.511, 9.772], [-1.037, 7.745, 10.922], [1.027, 4.835, 10.922], [-3.908, 4.867, 11.038], [-1.136, 2.678, 11.04], [1.572, 2.293, 11.069], [3.451, 5.246, 11.068], [-1.491, 5.17, 11.135], [1.48, 7.41, 11.132], [-2.524, 3.772, 12.224], [0.444, 3.176, 12.266], [-1.826, 6.777, 12.381], [-0.448, 9.413, 12.267], [1.811, 5.806, 12.382], [-0.53, 4.891, 13.902], [-1.394, 1.795, 13.887], [0.516, 7.692, 13.904], [-3.651, 5.751, 13.891], [2.514, 3.775, 13.927], [-2.522, 3.772, 15.38], [0.489, 2.786, 15.375], [-1.544, 6.79, 15.401], [1.534, 5.791, 15.399], [4.532, 4.76, 15.378], [-3.534, 5.783, 16.898], [0.497, 7.804, 16.912], [-0.507, 4.773, 16.91], [-1.51, 1.761, 16.904], [2.514, 3.77, 16.933], [4.526, 4.782, 18.426], [-1.505, 6.781, 18.434], [-2.524, 3.76, 18.419], [1.507, 5.791, 18.448], [0.494, 2.77, 18.42], [-3.528, 5.784, 19.918], [0.491, 7.794, 19.956], [-0.506, 4.775, 19.956], [-1.513, 1.757, 19.954], [2.524, 3.771, 19.96]]}}], "notes_on_the_results": {"notes": ["the search could add or remove atoms at the chemical potentials given, as if from a reservoir, and the interface energy includes what that gained; had the two crystals been their only source, with pure elements left over, the same cells would give −4.19 J/m², or less if those elements reacted in turn"]}, "run_times": ["structure search with the learned potential PET-MAD, 2 runs (164 to 245 atoms): 1,569 to 2,034 s each on 16 vCPUs (AMD EPYC).", "r²SCAN relaxation in our DFT code (245 atoms): 235 s on 16 vCPUs (AMD EPYC).", "r²SCAN single point in our DFT code (245 atoms): 647 s on 16 vCPUs (AMD EPYC)."]}